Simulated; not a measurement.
{"formula": "NbCuGe", "space_group": "I4/mmm", "property": "relaxed structure and formation energy", "method": {"name": "r²SCAN", "program": "dft", "known_error": "On alloys and other crystals with few anions or none in our tests, it missed measured formation enthalpies by 0.05 eV per atom and volumes by 1.5% on average. Its competing phases and elements may have used any of our builds. Put on one zero, their energies agreed within 0.13 meV per atom in nine of ten, but about one magnetic run in fifty ended in another state."}, "notes": ["A learned potential took the relaxation's first steps, and DFT finished it. No distortion of lower symmetry was looked for, except any that an order of spins or orbitals brings, so the crystal may be unstable against one.", "The hull is built from a list of measured and predicted phases of these elements, in the same method. Most of those were relaxed by a learned potential and then loosely by DFT, which in a few left the potential's cell as it was.", "In our tests the cohesive energies of 22 transition metals missed by 0.4 eV per atom on average, and a compound carries its elements' errors in proportion.", "The states at the Fermi level are averaged over about 0.1 eV.", "The formation energy is relative to bcc Nb, fcc Cu and diamond Ge."], "values": {"formation_energy_eV_per_atom": -0.33, "energy_above_hull_meV_per_atom": 14, "cohesive_energy_eV_per_atom": 5.07, "band_gap_eV": 0.0, "states_at_fermi_level_per_eV_per_atom": 0.23, "unenhanced_sommerfeld_coefficient_mJ_per_K2_per_mol_of_atoms": 0.53, "density_g_per_cm3": 8.6, "volume_Å3_per_atom": 14.75, "magnetic_order": "none", "dimensions_of_bonding": 3, "is_polar": false, "nearest_neighbours_Å": {"Cu–Ge": 2.48, "Nb–Ge": 2.63}, "neighbours": {"Nb": "5 Ge (1 at 2.63 and 4 at 2.66 Å), 4 Cu at 2.97 Å and 4 Nb at 3.24 Å", "Cu": "4 Ge at 2.48 Å, 4 Cu at 2.58 Å and 4 Nb at 2.97 Å [cuboctahedron]", "Ge": "4 Cu at 2.48 Å and 5 Nb (1 at 2.63 and 4 at 2.66 Å)"}, "shortest_distances_of_other_pairs_Å": {"Ge–Ge": 3.37}, "lowest_mixture_of_other_formulas": [{"formula": "Nb5Cu4Ge4", "space_group": "I4/m", "share_of_atoms": 0.722, "formation_energy_eV_per_atom": -0.382, "structure_is_by_analogy": true}, {"formula": "NbCuGe2", "space_group": "P4/nmm", "share_of_atoms": 0.222, "formation_energy_eV_per_atom": -0.281, "structure_is_from": "Alexandria"}, {"formula": "Cu", "share_of_atoms": 0.056}], "energy_above_that_mixture_meV_per_atom": 8}, "structure": {"cell": {"a": 3.644, "c": 13.333}, "sites": [["Nb", "4e", 0, 0, 0.1762], ["Cu", "4c", 0, 0.5, 0], ["Ge", "4e", 0, 0, 0.3738]], "relaxed_in": "r²SCAN", "before_relaxation": {"source": "a calculated one from the Alexandria database", "space_group": "I4/mmm", "cell": {"a": 3.673, "c": 13.459}, "sites": [["Nb", "4e", 0, 0, 0.1757], ["Cu", "4c", 0, 0.5, 0], ["Ge", "4e", 0, 0, 0.3725]]}}, "notes_on_the_results": {"notes": ["The crystal lies 14 meV per atom above another structure of this formula, one from OQMD in space group P4/nmm. That structure has a formation energy of −0.344 eV per atom and 14.7 Å³ per atom, and is listed with 6 atoms in its primitive cell. On its own mesh of k-points, that structure's gap is zero in r²SCAN.", "The relaxed crystal is itself among the listed phases, one from Alexandria.", "No lower state came from starting with parallel spins.", "Its electrons could fill whole bands, but these overlap the next by at least 0.74 eV."]}, "run_times": {"relaxation_and_ground_state": ["The learned potential PET-MAD, first guess at the structure, which DFT may not use (6 atoms): 19 s on 4 vCPUs (AMD EPYC).", "r²SCAN single point, 5 runs (6 atoms): from 7 s (100 k-points, spin-polarised) to 15 s (1,125 k-points) on 4 vCPUs (AMD EPYC), summing to 53 s.", "r²SCAN relaxation (6 atoms, 400 k-points, 6 steps): 10 s on 4 vCPUs (AMD EPYC).", "r²SCAN single point with band energies (6 atoms, 512 k-points, bands at 223 k-points): 12 s on 4 vCPUs (AMD EPYC).", "Together these used 6.3 vCPU-minutes."]}}